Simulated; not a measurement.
{"formula": "Ba3MgRh2O9", "space_group": "P6_3/mmc", "property": "magnetic moments under pressure", "method": {"name": "r²SCAN, from cells of slightly less and more volume with the shape and atoms relaxed, at 0 K", "program": "dft", "known_error": "In our tests of r²SCAN on three strongly magnetic metals, the net moment's fall with pressure was within 12% of the measured one in two of them, but three times too small in YFe₂, and in 29 crystals whose d ln m/d ln V was 1 or more, another meta-GGA found no magnetic order in half, and typically differed by a factor of two in the rest."}, "notes": ["The remaining notes are on the crystal's structure and ground state.", "Without a U, r²SCAN can turn an insulating oxide or halide with moments into a metal.", "r²SCAN can give a metal moments that are too large, or that the real one lacks, and can choose the wrong order."], "caution": "The crystal's structure or ground state is in some doubt; see the notes after the results.", "values": {"log_moment_slope_with_log_volume": 0.18, "hydrostatic_bulk_modulus_GPa": 116}, "structure": {"cell": {"a": 5.755, "c": 14.186}, "sites": [["Ba", "2b", 0, 0, 0.25], ["Ba", "4f", "1/3", "2/3", 0.0879], ["Mg", "2a", 0, 0, 0], ["Rh", "4f", "1/3", "2/3", 0.6545], ["O", "6h", 0.5171, 0.0342, 0.25], ["O", "12k", 0.1711, 0.3422, 0.5822]], "relaxed_in": "r²SCAN", "starting_structure": "a guess, made by putting other elements into another crystal's structure, and relaxing or resizing it with learned potentials"}, "ground_state": {"method": "r²SCAN", "program": "dft", "energy_above_hull_meV_per_atom": 0, "magnetic_order": "antiferromagnetic", "kind_of_order_is_decided_in_this_method": false}, "notes_on_the_results": {"notes": ["With 2% less and more volume (steps of 0.02 in ln V), and the shape and atoms relaxed, in the same magnetic order, the pressure changes by +2.43 and −2.20 GPa, which is a bulk modulus of 116 GPa. Each 1% of volume changes a by 0.33% and c by 0.35%.", "The integral of the spin density's size, which is 0.26 μB per atom, changes by −0.36% when squeezed and by +0.37% when stretched, so d ln m/d ln V is 0.18.", "The remaining notes are on the crystal's structure and ground state.", "The magnetic order is undecided, since the lowest states are too close to rank with confidence.", "In its magnetic order, a distortion shifts atoms by up to 0.02 Å, which is averaged out in the structure that is given.", "The ground state leaves out spin–orbit coupling, which is strong on Rh, and can change or remove the moments, and with them the order and any gap."]}, "run_times": {"this_property": ["r²SCAN relaxation in a fixed cell, 6 runs (60 atoms, 120 k-points, spin-polarised): from 2.1 min (4 steps) to 4.0 min (6 steps) on 16 vCPUs (AMD EPYC), summing to 18 min."]}}